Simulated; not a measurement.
{"formula": "Ni3(PO4)2", "space_group": "Cmce", "property": "effective masses", "method": {"name": "r²SCAN+U without spin–orbit coupling or phonons, as the bare bands' conductivity masses, averaged over each edge's carriers at 300 K", "program": "The DFT code and BoltzTraP2 26.3.1"}, "notes": ["A carrier's mass is the harmonic mean over directions.", "The distance to the next band is the least at one k-point, among the states within 0.1 eV of the edge.", "A density-of-states mass is that of one band with both spins which would hold as many carriers.", "The moments are held in their order, which a real crystal may have lost at 300 K. Another order, even of nearly the same energy, can halve or double a heavy mass.", "These masses can depend strongly on the U, and with the same U two codes differed by a quarter in one of our tests. Real carriers in such a crystal may hop as small polarons, which are left out.", "Coordinates of k are in the reciprocal axes of the conventional cell.", "The remaining notes are on the crystal's structure and ground state.", "In our tests on oxides of divalent Mn or Ni, the gap in r²SCAN with a U was mostly too narrow, by up to 1.8 eV.", "r²SCAN+U can choose the wrong magnetic order, or give one to a crystal that really has none."], "caution": "Some of these results are doubtful; see the notes after them.", "values": {"electron_mass_mₑ": 3.1, "electron_masses_by_direction_mₑ": {"along a": 1.2, "along b": 9.4, "along c": 24}, "electron_density_of_states_mass_mₑ": 4.2, "effective_density_of_conduction_states_at_300_K_per_cm3": 2.2e+20, "conduction_bottom_at": "near k = (0.51, 0, 0)", "distance_to_the_next_conduction_band_of_its_spin_eV": 0.0, "distance_to_the_conduction_bottom_of_the_other_spin_eV": 0.23, "hole_mass_mₑ": 4.2, "hole_masses_by_direction_mₑ": {"along a": 2.2, "along c": 5.5, "along b": 13}, "hole_density_of_states_mass_mₑ": 3.1, "effective_density_of_valence_states_at_300_K_per_cm3": 1.4e+20, "valence_top_at": "zone-boundary point k = (0, 1, 0)", "distance_to_the_next_valence_band_of_its_spin_eV": 0.06, "distance_to_the_valence_top_of_the_other_spin_eV": 0.09}, "structure": {"cell": {"a": 5.801, "b": 10.952, "c": 7.917}, "sites": [["Ni", "4a", 0, 0, 0], ["Ni", "8e", 0.25, 0.135, 0.25], ["P", "8f", 0, 0.1236, 0.6166], ["O", "8f", 0, 0.0098, 0.7421], ["O", "8f", 0, 0.2407, 0.7241], ["O", "16g", 0.2194, 0.1202, 0.5079]], "relaxed_in": "r²SCAN+U (U = 2.4 eV on Ni)", "starting_structure": "a calculated one from the Alexandria database"}, "ground_state": {"method": "r²SCAN+U", "program": "dft", "energy_above_hull_meV_per_atom": 23, "magnetic_order": "ferrimagnetic", "kind_of_order_is_decided_in_this_method": false}, "notes_on_the_results": {"notes": ["The remaining notes are on the crystal's structure and ground state.", "The crystal lies 23 meV per atom above another structure of this formula, a measured one (COD 9005770) in space group P2_1/c.", "The magnetic order is undecided, since the lowest states are too close to rank with confidence.", "The gap depends on the order: in r²SCAN+U and on the same k-points, another state, with opposed spins and no net moment, has a gap that is 0.07 eV narrower."], "on_the_method": {"known_error": "We have no test on magnets or on bands as narrow as its electrons' and holes', whose masses depend strongly on the functional and the U, and whose real carriers often hop as small polarons."}}, "run_times": {"this_property": ["r²SCAN+U single point with band energies, 5 runs (26 atoms, 160 k-points, spin-polarised): from 74 s (bands at 51 k-points) to 4.1 min (bands at 320 k-points) on 16 vCPUs (Intel Xeon), summing to 13 min.", "BoltzTraP2, band interpolation and Boltzmann transport (26 atoms, 18 bands, 542 irreducible k-points): 11 s on 4 vCPUs (Intel Xeon).", "Together these used 3.5 vCPU-hours."]}}